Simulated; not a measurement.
{"material": "amorphous SiO₂/largely crystalline HfO₂ with an oxide layer of 75% Li and 25% Sc", "family": "dipole layers between amorphous silica and largely crystalline hafnia", "design": {"dopant": "Li", "codopant": "Sc", "share": 25}, "added_cations_1e14_per_cm2": {"Li": 5.44, "Sc": 1.81}, "method": "Learned potentials made this structure. NEP89 quenched the two films, and PET-MAD relaxed them, and then, with every mass set to 25 u, melted the middle of the stack at 5000 K, held it at 3200 K for 4.5 ps, cooled it to 1400 K in 9 ps and then to 100 K, and relaxed it. r²SCAN at 500 eV (PAW, Γ point, dipole correction) then relaxed it for up to 12 steps, towards 0.12 eV/Å. Atoms tagged 0 stayed where the potentials put them, and those tagged 2 moved as one body. The undoped stacks' and crystalline oxides' values were calculated beforehand in the DFT code, with the same PAW files. A threshold shift is the vacuum step of a blank, which is the same stack with a layer of HfO₂, less this stack's.", "check_against_measurements": "This method missed its check: for six elements, differences between mean shifts were 0.32 V off, where 0.25 was allowed and predicting no change gives 0.44. That supports a large change's direction, and not its size. The other quantities are unchecked. No measured shift was compared for Li. Measured with Sc alone, in other stacks: −0.05 V for a whole film of its oxide, with fixed charge taken out (Adachi et al., ECS Transactions 11(4), 157, 2007).", "limits": "There is no silicon channel, gate metal or fixed charge, and the layer was put at the interface by hand. The potentials have no explicit long-range electrostatics. PET-MAD's energies favour large dipoles more than r²SCAN's do, so it probably exaggerates differences between layers. The slab's free faces can set its gap. The melt's height is fixed by an assumed volume for each oxide, which the added thickness mostly repeats.", "note": "This is one small glass. Its step scatters from glass to glass by 0.6 to 1.2 V, depending on the layer, so only the mean of many is a prediction. A state's shares are as the DFT code divides it among the atoms, and another division would give other shares.", "zero_of_the_shifts": "The blank only adds HfO₂ to HfO₂, which should shift nothing, yet its vacuum step lies 0.26 ± 0.05 V from that of the stack with no layer, for an unknown cause. So the zero of these shifts is unsure by about that much, and those from the blank were mostly more negative than the measured ones.", "threshold_shift_of_all_cells_V": {"mean": -0.676, "standard_error": 0.066, "cells": 127, "mean_from_the_stack_with_no_layer": -0.414}, "r2SCAN": {"vacuum_step_hafnia_less_silica_eV": -1.22, "slab_gap_eV": 4.161, "highest_filled_state_shares": {"O": 0.92, "Si": 0.04, "Hf": 0.0, "Li": 0.03, "Sc": 0.0}, "lowest_empty_state_shares": {"O": 0.32, "Si": 0.0, "Hf": 0.32, "Li": 0.01, "Sc": 0.34}, "threshold_shift_V": -0.33, "largest_force_left_eV_per_angstrom": 0.117, "dopants": {"Li": {"effective_coordination_number": 2.73, "oxygen_bond_angstrom": 1.937, "share_of_its_oxygens_on_Si": 0.64, "share_of_its_oxygens_on_Hf": 0.45}, "Sc": {"effective_coordination_number": 4.96, "oxygen_bond_angstrom": 2.095, "share_of_its_oxygens_on_Si": 0.6, "share_of_its_oxygens_on_Hf": 0.5}}, "Si_O_Si_bridges": 41, "oxygens_on_one_Si": 14, "O_O_bonds": 0}, "structure_from_the_learned_potentials": {"cell_angstrom": [10.5, 10.5, 28.0], "elements": "O O Si O O O O O O O Si O O O Si Si O O Si Si O O Si Si O O Si O Si Si O Si Si Si Si Si O Si Si O Si O Si O O O O O Si O O O O O O Si O O O O O O O Si O O Si O O O O O Hf O O Hf O O O O O Hf Hf Hf O Hf O O O O Hf O O O Hf O O Hf Hf O O O O O O O Hf O O O Hf Hf Hf O O O O O O O O Hf O O O Hf Hf Hf O Hf O Hf O O Hf O O O O Hf Hf Hf O O O Li Li O Li Sc Li O Li Sc O O Li O", "tags": "01011101001011010000100101111100011100000000010100001111011111011111100021121221221111222221221111221121121221112112212122112112122221121122122111111111111111", "positions_angstrom": [[8.918, 8.432, 8.432], [7.518, 8.924, 14.46], [9.775, 1.052, 7.199], [7.698, 9.966, 10.263], [10.093, 9.207, 13.527], [5.496, 0.466, 11.156], [4.837, 8.443, 8.03], [3.098, 6.181, 11.787], [6.283, 1.078, 8.646], [0.777, 1.049, 6.611], [7.114, 7.32, 14.469], [5.702, 6.305, 5.602], [0.634, 0.556, 11.259], [4.802, 6.41, 9.959], [7.134, 6.383, 6.474], [10.429, 8.165, 12.299], [3.78, 4.45, 5.347], [2.109, 9.531, 5.486], [1.842, 8.138, 6.328], [5.511, 2.351, 8.0], [9.627, 6.721, 12.522], [2.535, 3.349, 7.301], [4.111, 5.93, 5.998], [8.566, 3.442, 10.488], [6.579, 3.515, 7.778], [3.119, 7.34, 14.139], [0.33, 1.567, 10.08], [4.748, 4.178, 11.501], [3.013, 7.578, 12.556], [8.566, 8.608, 9.983], [4.159, 5.885, 7.622], [8.142, 3.76, 7.5], [2.794, 3.078, 8.87], [5.704, 2.494, 15.054], [3.875, 5.231, 10.707], [8.569, 2.374, 14.179], [8.94, 2.442, 6.899], [2.239, 0.499, 6.184], [9.228, 8.556, 6.842], [8.087, 7.658, 6.072], [5.133, 6.892, 8.465], [8.111, 5.044, 6.475], [3.501, 2.99, 6.036], [4.367, 2.756, 9.069], [4.866, 2.257, 6.526], [10.046, 2.849, 10.741], [2.849, 6.98, 5.679], [8.175, 4.705, 11.452], [3.508, 9.333, 8.36], [3.264, 0.193, 7.466], [6.653, 6.576, 8.016], [2.259, 8.384, 7.897], [7.83, 7.284, 10.62], [5.788, 7.171, 15.337], [0.426, 7.314, 15.693], [4.02, 10.194, 11.397], [0.204, 7.961, 6.384], [2.749, 4.484, 9.75], [7.499, 2.19, 10.643], [7.008, 6.528, 13.013], [4.104, 8.727, 12.134], [6.165, 2.754, 16.62], [8.663, 4.085, 9.011], [6.765, 0.798, 10.176], [3.483, 9.821, 9.893], [9.236, 1.301, 13.176], [8.151, 6.271, 11.855], [1.75, 2.037, 9.45], [4.593, 3.453, 14.444], [9.102, 10.183, 6.589], [2.8, 1.732, 5.254], [9.939, 0.973, 8.818], [10.324, 8.004, 22.32], [0.188, 2.12, 17.793], [8.791, 1.717, 15.633], [6.824, 2.756, 22.322], [3.485, 7.739, 16.944], [1.577, 4.05, 22.694], [3.324, 1.281, 20.932], [5.086, 10.403, 19.088], [10.322, 9.256, 20.736], [3.324, 2.755, 22.32], [4.94, 1.232, 17.498], [10.46, 8.978, 18.675], [1.609, 1.008, 14.94], [10.035, 5.321, 15.064], [8.574, 1.611, 22.746], [3.324, 6.532, 20.934], [6.825, 6.531, 20.934], [8.572, 9.3, 22.694], [8.574, 5.419, 21.221], [8.696, 10.399, 19.155], [10.325, 6.534, 20.93], [1.573, 1.609, 22.744], [1.618, 0.95, 16.929], [9.2, 3.844, 14.055], [5.434, 7.945, 18.473], [10.117, 3.975, 18.608], [3.324, 8.005, 22.321], [5.073, 1.609, 22.746], [3.041, 2.431, 17.268], [1.519, 8.133, 12.225], [10.323, 1.282, 20.934], [5.065, 2.727, 18.863], [3.358, 10.367, 17.129], [5.074, 6.859, 22.746], [5.188, 6.437, 17.148], [6.823, 9.255, 20.738], [10.323, 4.006, 20.74], [8.65, 8.282, 17.724], [6.979, 9.184, 18.625], [8.831, 1.149, 17.465], [6.825, 8.004, 22.321], [1.525, 7.85, 18.632], [1.538, 4.713, 19.007], [5.07, 4.05, 22.695], [8.57, 4.051, 22.696], [3.547, 5.171, 16.809], [6.824, 1.282, 20.934], [8.327, 2.69, 18.554], [8.576, 6.859, 22.746], [5.074, 0.169, 21.221], [6.769, 5.312, 17.101], [5.05, 0.987, 15.297], [3.324, 4.005, 20.736], [3.398, 4.015, 18.556], [6.776, 4.006, 18.531], [1.572, 0.17, 21.219], [4.992, 5.281, 19.046], [5.074, 5.42, 21.222], [5.073, 9.299, 22.694], [8.572, 0.17, 21.221], [6.823, 4.004, 20.738], [3.253, 0.738, 12.339], [3.294, 8.939, 18.558], [1.572, 9.3, 22.692], [6.942, 2.444, 13.978], [8.534, 5.137, 19.182], [3.324, 9.254, 20.737], [10.324, 2.755, 22.322], [2.298, 6.642, 15.746], [1.573, 5.42, 21.222], [1.572, 6.859, 22.746], [6.88, 0.097, 17.193], [9.921, 4.731, 16.841], [5.342, 4.607, 13.159], [6.154, 9.936, 15.343], [1.55, 10.395, 18.984], [3.443, 0.898, 14.226], [9.363, 8.528, 15.676], [8.344, 10.109, 13.172], [8.477, 6.728, 15.145], [3.021, 3.807, 15.383], [0.609, 0.566, 13.189], [10.352, 10.096, 16.888], [1.505, 4.979, 14.929], [4.338, 2.413, 11.837], [9.903, 8.719, 10.878]]}, "structure_after_r2SCAN": {"cell_angstrom": [10.5, 10.5, 28.0], "elements": "O O Si O O O O O O O Si O O O Si Si O O Si Si O O Si Si O O Si O Si Si O Si Si Si Si Si O Si Si O Si O Si O O O O O Si O O O O O O Si O O O O O O O Si O O Si O O O O O Hf O O Hf O O O O O Hf Hf Hf O Hf O O O O Hf O O O Hf O O Hf Hf O O O O O O O Hf O O O Hf Hf Hf O O O O O O O O Hf O O O Hf Hf Hf O Hf O Hf O O Hf O O O O Hf Hf Hf O O O Li Li O Li Sc Li O Li Sc O O Li O", "tags": "01011101001011010000100101111100011100000000010100001111011111011111100021121221221111222221221111221121121221112112212122112112122221121122122111111111111111", "positions_angstrom": [[8.918, 8.432, 8.432], [7.78, 8.742, 14.385], [9.775, 1.052, 7.199], [7.586, 9.884, 10.222], [10.378, 8.998, 13.521], [5.471, 0.487, 11.171], [4.837, 8.443, 8.03], [3.192, 6.082, 11.84], [6.283, 1.078, 8.646], [0.777, 1.049, 6.611], [7.335, 7.155, 14.405], [5.702, 6.305, 5.602], [0.751, 0.444, 11.147], [4.813, 6.392, 9.953], [7.134, 6.383, 6.474], [10.544, 8.07, 12.182], [3.78, 4.45, 5.347], [2.109, 9.531, 5.486], [1.842, 8.138, 6.328], [5.511, 2.351, 8.0], [9.772, 6.613, 12.347], [2.535, 3.349, 7.301], [4.111, 5.93, 5.998], [8.61, 3.364, 10.458], [6.579, 3.515, 7.778], [3.076, 7.469, 14.051], [0.369, 1.515, 10.059], [4.844, 4.123, 11.454], [3.079, 7.552, 12.444], [8.522, 8.578, 9.972], [4.159, 5.885, 7.622], [8.142, 3.76, 7.5], [2.794, 3.078, 8.87], [5.939, 2.252, 14.88], [3.937, 5.177, 10.701], [8.845, 2.151, 14.096], [8.94, 2.442, 6.899], [2.239, 0.499, 6.184], [9.228, 8.556, 6.842], [8.087, 7.658, 6.072], [5.133, 6.892, 8.465], [8.111, 5.044, 6.475], [3.501, 2.99, 6.036], [4.367, 2.756, 9.069], [4.866, 2.257, 6.526], [10.086, 2.786, 10.734], [2.849, 6.98, 5.679], [8.226, 4.602, 11.45], [3.508, 9.333, 8.36], [3.264, 0.193, 7.466], [6.653, 6.576, 8.016], [2.259, 8.384, 7.897], [7.883, 7.179, 10.54], [6.0, 6.988, 15.258], [0.637, 7.069, 15.718], [4.044, 10.156, 11.376], [0.204, 7.961, 6.384], [2.762, 4.474, 9.767], [7.552, 2.116, 10.635], [7.15, 6.412, 12.942], [4.212, 8.654, 12.024], [6.338, 2.566, 16.445], [8.663, 4.085, 9.011], [6.739, 0.773, 10.176], [3.477, 9.842, 9.88], [9.576, 1.095, 13.137], [8.267, 6.181, 11.761], [1.759, 2.026, 9.414], [4.857, 3.198, 14.166], [9.102, 10.183, 6.589], [2.8, 1.732, 5.254], [9.939, 0.973, 8.818], [10.562, 7.712, 22.199], [0.429, 1.857, 17.74], [9.014, 1.52, 15.567], [7.062, 2.464, 22.202], [3.703, 7.482, 16.854], [1.815, 3.758, 22.574], [3.562, 0.989, 20.812], [5.322, 10.159, 18.964], [10.56, 8.964, 20.616], [3.562, 2.463, 22.2], [5.177, 1.005, 17.368], [10.702, 8.697, 18.563], [1.838, 0.755, 14.902], [10.271, 5.112, 14.973], [8.812, 1.319, 22.626], [3.562, 6.24, 20.814], [7.063, 6.239, 20.814], [8.811, 9.008, 22.574], [8.812, 5.127, 21.101], [8.929, 10.132, 19.044], [10.563, 6.242, 20.81], [1.811, 1.317, 22.624], [1.858, 0.7, 16.866], [9.433, 3.641, 13.973], [5.669, 7.705, 18.367], [10.364, 3.711, 18.498], [3.562, 7.713, 22.201], [5.312, 1.317, 22.625], [3.272, 2.183, 17.171], [1.622, 8.082, 11.906], [10.562, 0.99, 20.813], [5.315, 2.483, 18.731], [3.608, 10.118, 17.007], [5.313, 6.567, 22.626], [5.414, 6.195, 17.046], [7.061, 8.963, 20.617], [10.561, 3.714, 20.619], [8.867, 8.045, 17.603], [7.214, 8.946, 18.502], [9.09, 0.894, 17.371], [7.064, 7.712, 22.201], [1.78, 7.598, 18.561], [1.784, 4.454, 18.897], [5.308, 3.758, 22.574], [8.809, 3.759, 22.576], [3.788, 4.924, 16.652], [7.062, 0.99, 20.814], [8.549, 2.444, 18.413], [8.814, 6.567, 22.626], [5.312, -0.123, 21.101], [7.014, 5.099, 16.984], [5.282, 0.756, 15.152], [3.562, 3.713, 20.616], [3.633, 3.774, 18.412], [7.019, 3.774, 18.395], [1.811, -0.122, 21.098], [5.222, 5.033, 18.918], [5.312, 5.128, 21.101], [5.311, 9.007, 22.574], [8.811, -0.122, 21.101], [7.062, 3.712, 20.618], [3.197, 0.55, 12.42], [3.55, 8.693, 18.447], [1.81, 9.008, 22.572], [7.22, 2.17, 13.858], [8.777, 4.871, 19.058], [3.562, 8.962, 20.616], [10.562, 2.463, 22.202], [2.506, 6.465, 15.616], [1.811, 5.128, 21.101], [1.811, 6.567, 22.626], [7.117, -0.116, 17.079], [10.222, 4.452, 16.718], [5.761, 4.509, 12.971], [6.536, 9.855, 15.252], [1.787, 10.125, 18.871], [3.637, 0.381, 14.292], [9.625, 8.332, 15.563], [8.669, 9.942, 13.085], [8.713, 6.523, 15.012], [3.276, 3.627, 15.188], [0.982, 0.36, 13.072], [10.596, 9.848, 16.787], [1.75, 4.824, 14.738], [4.348, 2.542, 12.307], [9.789, 8.783, 10.948]]}, "run_times": ["melt and quench of 2 cells with the learned potential PET-MAD, 64 runs (158 atoms): 2,094 to 6,253 s each on 4 vCPUs (AMD EPYC, Intel Xeon).", "r²SCAN relaxation, 127 runs (158 atoms): 86 to 1,004 s each on 16 vCPUs (AMD EPYC, Intel Xeon).", "HSE06 single point, 4 runs (158 atoms): 359 to 595 s each on 16 vCPUs (AMD EPYC, Intel Xeon)."]}